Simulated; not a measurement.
{"formula": "La3Co2Sn7", "space_group": "Cmmm", "property": "magnetic moments under pressure", "method": {"name": "r²SCAN, from cells of slightly less and more volume with the shape and atoms relaxed, at 0 K", "program": "dft", "known_error": "In our tests of r²SCAN on three strongly magnetic metals, the net moment's fall with pressure was within 12% of the measured one in two of them, but three times too small in YFe₂, and in 29 crystals whose d ln m/d ln V was 1 or more, another meta-GGA found no magnetic order in half, and typically differed by a factor of two in the rest."}, "notes": ["The values leave out spin–orbit coupling.", "The remaining notes are on the crystal's structure and ground state.", "r²SCAN puts the magnetic metals Cr, Fe and Co too low in energy beside many of their compounds, so one that has been made can seem unstable, most of all where that element is among its competing phases."], "caution": "The crystal's structure or ground state is in some doubt; see the notes after the results.", "structure": {"cell": {"a": 4.62, "b": 27.691, "c": 4.639}, "sites": [["La", "2a", 0, 0, 0], ["La", "4j", 0, 0.3152, 0.5], ["Co", "4i", 0, 0.1271, 0], ["Sn", "2c", 0.5, 0, 0.5], ["Sn", "4i", 0, 0.2174, 0], ["Sn", "4i", 0, 0.4094, 0], ["Sn", "4j", 0, 0.0907, 0.5]], "relaxed_in": "r²SCAN", "starting_structure": "a measured one from the Crystallography Open Database"}, "values": {"log_moment_slope_with_log_volume": 6.39, "hydrostatic_bulk_modulus_GPa": 72.5}, "ground_state": {"method": "r²SCAN", "program": "dft", "energy_above_hull_meV_per_atom": 4, "magnetic_order": "ferromagnetic"}, "notes_on_the_results": {"notes": ["With 2% less and more volume (steps of 0.02 in ln V), and the shape and atoms relaxed, in the same magnetic order, the pressure changes by +1.51 and −1.39 GPa, which is a bulk modulus of 72.5 GPa. Each 1% of volume changes a by 0.33%, b by 0.31% and c by 0.37%.", "The integral of the spin density's size, which is 0.18 μB per atom, changes by −14.71% when squeezed and by +10.84% when stretched, so d ln m/d ln V is 6.39. The net moment changes by −0.194 and +0.130 μB per formula unit.", "The remaining notes are on the crystal's structure and ground state.", "DFT often gives a metal weak moments that the real one lacks, so this one's may not be real."]}, "run_times": {"this_property": ["r²SCAN relaxation in a fixed cell, 6 runs (12 atoms, 432 k-points, spin-polarised): from 64 s (3 steps) to 99 s (4 steps) on 16 vCPUs (AMD EPYC), summing to 8.0 min."]}}